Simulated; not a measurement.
{"formula": "YAg2Sn", "space_group": "Pmmn", "property": "optical response and colour of a metal", "method": {"name": "r²SCAN", "program": "dft", "known_error": "In our tests on 21 metals, its reflectance near 633 nm missed the measured one by 4 percentage points in the median, but by 19 to 28 in copper, TiN and AuAl₂, and in an earlier test by 38 in VN."}, "notes": ["The spectrum is that of independent particles, without local fields or spin–orbit coupling. The free electrons' damping isn't calculated, but taken as 0.1 eV. The transitions between bands are smeared by 0.1 eV, and their lifetimes, which would smooth peaks and dips, are left out.", "A reflectance is a flat surface's at normal incidence, and the colour is that of its mirror reflection in daylight. They and ε are means over polarisations. The film is free-standing and has that mean ε, and the sunlight is AM1.5G. The sphere is far smaller than the wavelength, and a value for a range is a mean over photon energy.", "r²SCAN puts the filled d bands of Ag too high, so any transitions from them begin too low, in a true metal by some tenths of an eV.", "The lowest plasmon is taken as the first energy at which ε₁ rises through zero with an ε₂ under 2, or under 5 if that zero is sharp. The strongest peak of energy loss can lie far higher. Over 8 eV ε₁ often grazes zero, so the plasmon can be many eV wide, and another zero could have counted. Its energy hasn't been tested against measurement."], "values": {"unscreened_plasma_energy_of_free_electrons_eV": 3.67, "least_unscreened_plasma_energy_over_polarisations_eV": 3.05, "polarisation_of_plasmon_and_onset": "along c", "lowest_plasmon_eV": 11.56, "interband_onset_eV": null, "reflectance_percent": {"450 nm": 51, "550 nm": 54, "633 nm": 55, "650 nm": 55}, "permittivity_at_633_nm": {"ε1": -1.7, "ε2": 18}, "interband_ε2": {"0.5 eV": 23, "0.75 eV": 29, "1 eV": 39, "1.25 eV": 32, "1.5 eV": 24, "2 eV": 18, "3 eV": 11, "5 eV": 8.7}, "plasmonic_quality_−ε1/ε2_at_633_nm": 0.09, "colour_CIELAB": {"L*": 78, "a*": 1, "b*": 3, "C*": 3}, "sunlight_absorbed_by_an_opaque_piece_percent": 44, "daylight_through_a_10_nm_film_percent": 28, "width_of_hyperbolic_range_eV": 0.0, "absorption_of_a_small_sphere_in_water_um2_per_um3": {"400 to 700 nm": 19, "700 to 1350 nm": 5.1}, "mean_interband_ε2_from_800_to_2500_nm": 31}, "structure": {"origin_choice": 2, "cell": {"a": 4.689, "b": 6.152, "c": 6.136}, "sites": [["Y", "2a", 0.25, 0.25, 0.108], ["Ag", "4e", 0.25, 0.5094, 0.6442], ["Sn", "2b", 0.25, 0.75, 0.2422]], "relaxed_in": "r²SCAN", "starting_structure": "a calculated one from the Alexandria database"}, "ground_state": {"method": "r²SCAN", "program": "dft", "energy_above_hull_meV_per_atom": 104, "magnetic_order": "none"}, "notes_on_the_results": {"notes": ["The free electrons' plasma energy is 3.67 eV (3.6 along a, 3.1 along b and 4.2 along c). The plasmon is given for light polarised along c, where the crystal conducts best. That polarisation's ε₁ first rises through zero at 0.65 eV, but with an ε₂ of 32 that is too damped to count as a plasmon. The lowest zero that is sharp, or has little loss, is the plasmon at 11.56 eV.", "Up to 8 eV, the mean ε₂ of the transitions between bands has a local peak of 40 at 1.0 eV. For light polarised along c, the ε₂ of the transitions between bands is already over 1 at 0.3 eV, the lowest energy that is looked at, so no onset is given. A clear window, in which it stays under 1 just above the plasmon, is looked for only where the plasmon lies under 5 eV.", "At 633 nm, by axis, ε is 4.2 + 19i along a, 1.0 + 18i along b and −10 + 18i along c. Depending on the polarisation, it reflects 50% along a, 51% along b and 65% along c, a contrast of 15 points.", "The absorption of a small sphere of it in water has no strong, clear peak between 0.5 and 5 eV, but rises to 60 μm² per μm³ by 5 eV. The sphere's plasmon needs ε₁ near −3.5 and a small ε₂.", "From 3.04 eV to 5.01 eV, ε₁ is negative for one polarisation and positive for another, and that is the widest of several such stretches. But to count as hyperbolic it has to be larger in size than ε₂ in both, and no such range is 0.05 eV wide. Within that stretch it comes nearest at 3.84 eV, where ε is −2.7 + 10i along a, 2.6 + 9.8i along b and 0.47 + 7.1i along c."]}, "run_times": {"this_property": ["r²SCAN single point with independent-particle optics (8 atoms, 350 k-points, 175-point k-mesh for the optics, 126 bands, k·p interpolation between the k-points): 59 s on 4 vCPUs (AMD EPYC)."]}}